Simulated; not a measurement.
{"material": "amorphous Fe₄₂Co₃₄B₂₄", "nominal_atomic_percent": {"B": 24.0, "Co": 34.0, "Fe": 42.0}, "how_its_cells_were_made": "The learned potential PET-OMat-S 1.0 cooled 4 melts of about 100 atoms (starting temperature 2700 to 2800 K) at 74 to 76 K/ps, with its pressure corrected to DFT's, to 45% of their starting temperature, and then to 300 K in a few ps. VASP, in r²SCAN at one k-point, with collinear spin from a ferromagnetic start, then relaxed each glass's atoms and volume at 0 K. So fast a quench leaves more disorder than a real glass has, and the composition may really crystallise or unmix.", "cell": "Number 4 of 4. One cell's values scatter about the glass's.", "atoms_in_the_cell": {"B": 24, "Co": 34, "Fe": 42}, "structure": {"method": "A learned potential's quench, relaxed in r²SCAN by VASP.", "cubic_cell_side_angstrom": 9.984, "positions_angstrom": {"B": [[5.98, 5.29, 0.54], [2.18, 7.83, 4.31], [6.42, 8.6, 0.15], [2.81, 5.75, 6.42], [1.49, 4.39, 3.65], [0.09, 4.73, 9.73], [8.1, 0.35, 7.25], [4.43, 1.65, 1.49], [6.35, 7.67, 8.58], [0.45, 2.63, 7.41], [1.93, 4.31, 9.57], [7.66, 5.07, 4.38], [9.28, 6.16, 9.17], [7.08, 2.27, 9.49], [2.98, 7.17, 0.76], [7.39, 2.48, 1.23], [3.1, 0.13, 8.79], [0.72, 1.91, 1.34], [9.21, 1.16, 4.03], [1.8, 9.01, 3.08], [7.73, 7.85, 5.55], [6.49, 2.57, 6.19], [0.65, 7.82, 5.47], [5.38, 7.32, 3.62]], "Co": [[7.79, 9.2, 8.88], [9.04, 2.61, 2.4], [2.53, 0.73, 2.23], [9.0, 6.34, 5.46], [5.55, 3.3, 0.63], [6.08, 8.26, 2.0], [6.54, 8.88, 4.23], [3.87, 3.77, 8.81], [5.08, 9.22, 8.76], [3.49, 5.12, 0.71], [9.51, 4.91, 3.4], [0.42, 2.85, 9.44], [2.64, 8.2, 8.91], [5.95, 2.45, 2.79], [9.75, 1.36, 5.99], [0.13, 0.22, 2.42], [5.95, 5.61, 8.55], [7.47, 6.79, 0.19], [9.44, 4.64, 7.71], [6.53, 8.85, 6.75], [2.31, 1.87, 8.25], [3.62, 8.01, 2.67], [3.78, 2.12, 3.88], [3.39, 4.08, 2.79], [4.72, 7.31, 7.27], [7.64, 6.81, 3.19], [1.34, 6.25, 9.91], [4.64, 4.87, 6.66], [7.61, 0.75, 5.43], [3.92, 0.11, 6.93], [6.06, 3.35, 8.14], [8.73, 8.97, 4.14], [4.49, 1.57, 9.23], [8.77, 1.11, 0.47]], "Fe": [[6.24, 0.66, 0.66], [1.9, 4.14, 7.39], [3.85, 9.43, 0.74], [0.1, 3.78, 5.53], [4.56, 8.44, 5.15], [4.91, 7.12, 0.16], [1.37, 5.96, 4.98], [8.51, 8.72, 1.38], [1.38, 0.39, 0.02], [3.05, 0.05, 4.6], [5.19, 5.67, 2.44], [1.32, 8.34, 1.24], [9.44, 6.17, 1.37], [2.02, 1.87, 5.95], [7.93, 4.29, 9.71], [7.35, 4.56, 6.45], [5.52, 3.91, 4.62], [9.2, 8.76, 6.63], [3.83, 6.19, 4.56], [5.41, 1.01, 5.14], [2.86, 3.96, 5.14], [4.27, 2.52, 6.69], [0.78, 6.65, 7.37], [1.01, 4.1, 1.57], [0.81, 9.74, 4.72], [2.74, 2.61, 0.72], [7.52, 0.68, 2.82], [0.19, 7.52, 3.29], [1.48, 9.57, 7.25], [2.65, 7.79, 6.34], [7.36, 4.49, 2.24], [2.04, 6.14, 2.53], [9.93, 8.24, 9.19], [1.18, 2.32, 3.6], [3.21, 5.99, 8.48], [4.96, 0.17, 2.87], [9.71, 0.75, 8.37], [7.89, 2.94, 4.55], [6.28, 6.45, 5.31], [8.29, 2.55, 7.53], [6.26, 1.05, 7.74], [8.0, 6.82, 7.63]]}}, "density": {"method": "The volume that VASP's r²SCAN gave after the learned potential's quench.", "known_error": "Against 31 measured amorphous metals it was 3% high on average, and its root-mean-square error in a change was 9%.", "g_per_cm3": 7.69}}